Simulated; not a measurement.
{"formula": "ZnN4H8Cl2", "space_group": "C2/m", "property": "orbital make-up of the electronic states", "method": {"name": "r²SCAN+rVV10, with Löwdin's projections of the states", "program": "our DFT code", "known_error": "In our tests on 61 crystals, our DFT code and VASP agreed within 0.05 eV on a centre and 1 point on a share nine times in ten, but another choice of orbitals often changes a share by 10 to 60% of itself, and typically moves a centre by 0.1 eV, or by 0.3 for an early metal's d and 0.7 for a metal's p."}, "notes": ["Our DFT code projects the states on free atoms' orbitals, made orthogonal by Löwdin's method, and our own script averages over energy, so counts and shares are approximate.", "A shell's centre is the mean energy of the middle 80% of its filled states, over all its element's atoms, and its marks are the means around their 10% and 90% points. Its count includes its share of the bonds, so a formally empty shell has one too.", "What a shell has below the lowest energy that is counted, as in the 2s bands of N, O and F, is left out, so its count can be short.", "In our tests against measurement (in arXiv:1505.05245 and arXiv:2007.11150), r²SCAN put the d states of Zn and Cd 1.6 to 3.2 eV too high.", "Energies are from the valence-band top, and states are counted down to −12 eV, or −17 for Zn 3d. A shell may have gaps between its marks, so its centre is a mean and needn't be a level. Weight in a distant band can pull a mark far out, and the centre too.", "The shares of the highest filled and the lowest empty state are means over any states that are degenerate with them. Those within 0.3 eV can differ, since a flatter band nearby can outweigh that state.", "The remaining notes are on the crystal's structure and ground state.", "The gap in r²SCAN+rVV10 is typically 20 to 30% too narrow, by our tests."], "caution": "Some of these results are doubtful; see the notes after them.", "structure": {"cell": {"a": 8.854, "b": 7.881, "c": 4.111, "beta": 106.53}, "sites": [["Zn", "2a", 0, 0, 0], ["N", "8j", 0.0509, 0.1901, 0.3911], ["H", "8j", 0.0525, 0.3086, 0.2909], ["H", "8j", 0.161, 0.1644, 0.5457], ["Cl", "4i", 0.2913, 0, 0.0316]], "relaxed_in": "r²SCAN+rVV10", "starting_structure": "a measured one from the Crystallography Open Database"}, "values": {"filled_shells": {"Zn 3d": {"electrons_per_atom": 10.0, "centre_eV": -4.56, "lower_mark_eV": -5.1, "upper_mark_eV": -3.3}, "N 2p": {"electrons_per_atom": 3.9, "centre_eV": -5.44, "lower_mark_eV": -8.1, "upper_mark_eV": -1.1}, "H 1s": {"electrons_per_atom": 0.4, "centre_eV": -6.56, "lower_mark_eV": -8.2, "upper_mark_eV": -2.2}, "Cl 3p": {"electrons_per_atom": 5.7, "centre_eV": -1.31, "lower_mark_eV": -2.6, "upper_mark_eV": -0.7}}, "shares_within_0.3_eV_of_the_valence_band_top_percent": {"N 2p": 58, "Cl 3p": 16, "Zn 3d": 15, "H 1s": 4, "the rest": 8}, "shares_within_0.3_eV_of_the_conduction_band_bottom_percent": {"H 1s": 33, "N 2p": 11, "Cl 3p": 2, "the rest": 54}, "shares_of_the_highest_filled_state_percent": {"N 2p": 65, "Zn 3d": 14, "Cl 3p": 11, "H 1s": 2, "the rest": 7}, "shares_of_the_lowest_empty_state_percent": {"H 1s": 34, "N 2p": 11, "Cl 3p": 1, "the rest": 54}}, "ground_state": {"method": "r²SCAN+rVV10", "program": "our DFT code", "energy_above_hull_meV_per_atom": 150, "magnetic_order": "none"}, "notes_on_the_results": {"notes": ["The rest of the states lies in shells that aren't named, such as most elements' outer s, or in no orbital, as between the atoms. At the conduction-band bottom it is so large that the named shells are a poor description. Most metals' empty p shells aren't projected on, so their neighbours' counts and shares take in part of that weight."]}, "run_times": {"this_property": ["Our DFT code, r²SCAN+rVV10 single point with density of states (15 atoms, 175 k-points, 1,400-point k-mesh for the density of states): 15 s on 16 vCPUs (AMD EPYC)."]}}